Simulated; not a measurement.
{"formula": "Cs2K3NpS6", "space_group": "C2/m", "property": "Mössbauer parameters", "of": {"nucleus": "237Np"}, "method": {"name": "r²SCAN+rVV10", "program": "dft", "known_error": "In our tests its isomer shifts missed 6 measured ones by 6 mm/s on average, of a range of 92."}, "notes": ["The parameters are for atoms at rest. They are calculated with harder PAW data than usual. Velocities are for the γ ray of 59.54 keV. The coupling is eQVzz, for the ground level's tabulated quadrupole moment Q of +3886 mb (Stone, IAEA, INDC(NDS)-0833, 2021).", "The isomer shift is against NpAl₂, from the density at the nucleus by a straight line that is fitted to the measured shifts of 6 sites. So few sites, of which only one is in a metal, make the known error itself unsure. The one of Np(VI) was missed by 16 mm/s when it was left out of the fit. We haven't compared this nucleus's calculated couplings with measured ones.", "Spin–orbit coupling is left out, which can move the gradients at and beside Np. In our tests it moved some heavy elements' by next to nothing, and Bi's in Bi₂Se₃ by over half.", "The remaining notes are on the crystal's structure and ground state.", "With spin–orbit coupling a gap in r²SCAN+rVV10 is usually too narrow, so it needn't be nearer the real one than the gap without."], "caution": "The crystal's structure or ground state is in some doubt; see the notes after the results.", "structure": {"cell": {"a": 8.244, "b": 13.84, "c": 7.262, "beta": 113.46}, "sites": [["Cs", "4g", 0, 0.1632, 0], ["K", "2c", 0, 0, 0.5], ["K", "4h", 0, 0.3262, 0.5], ["Np", "2b", 0, 0.5, 0], ["S", "4i", 0.3271, 0, 0.2106], ["S", "8j", 0.2009, 0.3705, 0.2218]], "relaxed_in": "r²SCAN+rVV10", "starting_structure": "a calculated one from the Alexandria database"}, "values": {"sites": {"Np": {"isomer_shift_mm_per_s": -48, "quadrupole_coupling_mm_per_s": null}}}, "ground_state": {"method": "r²SCAN+rVV10", "program": "dft", "energy_above_hull_meV_per_atom": 161, "magnetic_order": "none"}, "notes_on_the_results": {"notes": ["At Np the calculation gives a quadrupole coupling eQVzz of −4.50 mm/s, from Vzz = −2.30 at 81° to its shortest bond (to S) and η = 0.35, with Vzz in 10²¹ V/m².", "No quadrupole coupling is given as a value, since the f shell may be partly filled, and this calculation can't be relied on for which of its orbitals are filled.", "The remaining notes are on the crystal's structure and ground state.", "At its size, the gap in r²SCAN+rVV10 is typically 20 to 40% too narrow, by our tests, and can be under half the real one."]}, "run_times": {"this_property": ["r²SCAN+rVV10 single point with electric field gradients (12 atoms, 5×5×5 k-mesh, 800 eV cutoff): 94 s on 16 vCPUs (Intel Xeon)."]}}